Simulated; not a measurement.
{"formula": "Nb5WMo6", "space_group": "Immm", "property": "Bader charges", "method": {"name": "r²SCAN, with Bader's analysis of the density", "program": "our DFT code", "known_error": "In our tests on over 100 crystals, our DFT code's and VASP's mean charges of an element differed by 0.01 e in the median, and by about 0.3 e at most, in perchlorates, where our DFT code's match a calculation with all the electrons."}, "notes": ["Sites are numbered by element in the order of the structure's list, and are given only where an element's atoms differ by 0.05 e or more.", "A Bader charge is not an oxidation state: in a salt it's usually smaller, and in an alloy it also counts how the atoms share the space.", "Our own script averages the atoms' charges, and gives any maximum of the density on a bond between two like atoms of a non-metal or metalloid to those atoms.", "Electrons between the atoms, as in an electride, count as an atom's unless the density has a maximum there.", "The values leave out spin–orbit coupling."], "structure": {"cell": {"a": 4.539, "b": 6.412, "c": 13.617}, "sites": [["Nb", "2a", 0, 0, 0], ["Nb", "4i", 0, 0, 0.3343], ["Nb", "4j", 0.5, 0, 0.1668], ["W", "2d", 0.5, 0, 0.5], ["Mo", "4h", 0, 0.2471, 0.5], ["Mo", "8l", 0, 0.2515, 0.1653]], "relaxed_in": "r²SCAN", "starting_structure": "a calculated one from the Alexandria database"}, "values": {"mean_charges_e": {"Nb": 0.61, "W": -0.3, "Mo": -0.46}, "charges_of_unlike_sites_e": {"Nb1": 0.62, "Nb2": 0.63, "Nb3": 0.58, "Mo1": -0.4, "Mo2": -0.49}, "mean_basin_volumes_Å3": {"Nb": 14.8, "W": 18.0, "Mo": 17.7}}, "ground_state": {"method": "r²SCAN", "program": "our DFT code", "energy_above_hull_meV_per_atom": 3, "magnetic_order": "none"}, "run_times": {"this_property": ["Our DFT code, r²SCAN single point with Bader charges (12 atoms, 480 k-points): 25 s on 16 vCPUs (AMD EPYC)."]}}